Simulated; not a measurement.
{"formula": "MgHf2Cu2", "space_group": "P4/mbm", "property": "plasma frequency and Fermi velocity", "method": {"name": "r²SCAN", "program": "The DFT code and BoltzTraP2 26.3.1", "known_error": "In our tests on 28 metals, its plasma frequencies missed the measured ones by 13% in the median and were mostly too high, most of all in the magnets Fe and FeSn, at 1.7 and 2.6 times the measured."}, "notes": ["BoltzTraP2 interpolated the bands from 300 irreducible k-points. The sums over the Fermi surface are at 300 K, without spin–orbit coupling. The plasma frequency is Drude's, unscreened. All electrons are taken to have one mean free path λ, which isn't calculated. Correlations that make electrons heavier are left out."], "values": {"plasma_frequency_eV": 3.19, "rms_fermi_velocity_1e5_m_per_s": 3.14, "resistivity_times_mean_free_path_1e-16_ohm_m2": 16.0, "lowest_plasma_frequency_eV": 2.4, "highest_plasma_frequency_eV": 4.35, "resistivity_times_mean_free_path_along_best_axis_1e-16_ohm_m2": 9.18, "resistivity_times_mean_free_path_along_worst_axis_1e-16_ohm_m2": 25.3}, "structure": {"cell": {"a": 7.17, "c": 3.409}, "sites": [["Mg", "2a", 0, 0, 0], ["Hf", "4h", 0.1673, 0.6673, 0.5], ["Cu", "4g", 0.3743, 0.8743, 0]], "relaxed_in": "r²SCAN", "starting_structure": "a calculated one from the Alexandria database"}, "ground_state": {"method": "r²SCAN", "program": "dft", "energy_above_hull_meV_per_atom": 37, "magnetic_order": "none"}, "notes_on_the_results": {"notes": ["The plasma frequency is 2.40 eV in the ab plane and 4.35 along c, with a root mean square of 3.19. On their own k-mesh, these sums have 0.69 states per eV and atom at the Fermi level.", "The resistivity times λ is 25.3 × 10⁻¹⁶ Ω m² in the ab plane and 9.18 along c, with a harmonic mean of 16.0."]}, "run_times": {"this_property": ["r²SCAN single point with band energies (10 atoms, 252 k-points, bands at 54 k-points): 35 s on 4 vCPUs (Intel Xeon).", "r²SCAN single point with band energies, 4 runs (10 atoms, 252 k-points): from 12 s (bands at 300 k-points) to 29 s (bands at 320 k-points) on 16 vCPUs, summing to 78 s.", "BoltzTraP2, band interpolation and Boltzmann transport, 3 runs (10 atoms, 8 bands): from 2 s (130 irreducible k-points) to 3 s (300 irreducible k-points) on 4 vCPUs (AMD EPYC), summing to 8 s.", "Together these used 24 vCPU-minutes."]}}